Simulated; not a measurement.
{"formula": "NaCeBr4", "space_group": "C2/m", "property": "Bader charges", "method": {"name": "r²SCAN+rVV10, with Bader's analysis of the density", "program": "our DFT code", "known_error": "In our tests on over 100 crystals, our DFT code's and VASP's mean charges of an element differed by 0.01 e in the median, and by about 0.3 e at most, in perchlorates, where our DFT code's match a calculation with all the electrons."}, "notes": ["A Bader charge is not an oxidation state: in a salt it's usually smaller, and in an alloy it also counts how the atoms share the space.", "Our own script averages the atoms' charges, and gives any maximum of the density on a bond between two like atoms of a non-metal or metalloid to those atoms.", "The remaining notes are on the crystal's structure and ground state.", "r²SCAN leaves the 4f electron of trivalent Ce at the Fermi level, which can make an insulator a metal. A partly filled 4f shell has several states in r²SCAN, and a calculation can end in one that is up to 0.1 eV per atom above the lowest.", "r²SCAN+rVV10 can choose the wrong magnetic order, or give one to a crystal that really has none."], "caution": "The crystal's structure or ground state is in some doubt; see the notes after the results.", "values": {"mean_charges_e": {"Na": 0.88, "Ce": 1.97, "Br": -0.71}, "mean_basin_volumes_Å3": {"Na": 9.7, "Ce": 21.0, "Br": 41.9}}, "structure": {"cell": {"a": 12.645, "b": 4.398, "c": 7.384, "beta": 101.06}, "sites": [["Na", "2a", 0, 0, 0], ["Ce", "2d", 0, 0.5, 0.5], ["Br", "4i", 0.1292, 0, 0.3854], ["Br", "4i", 0.378, 0, 0.1322]], "relaxed_in": "r²SCAN+rVV10", "starting_structure": "a calculated one from the Alexandria database"}, "ground_state": {"method": "r²SCAN+rVV10", "program": "our DFT code", "energy_above_hull_meV_per_atom": 68, "magnetic_order": "ferromagnetic", "kind_of_order_is_decided_in_this_method": false}, "notes_on_the_results": {"notes": ["The remaining notes are on the crystal's structure and ground state.", "The magnetic order is undecided, since the lowest states are too close to rank with confidence.", "The magnetic order is in doubt, since the runs that ranked the orders may have filled the orbitals differently.", "Beside the open 4f shell of trivalent Ce, the gap in r²SCAN+rVV10 usually opens at the 4f levels, and one of this size was typically a third of HSE06's in our tests."]}, "run_times": {"this_property": ["Our DFT code, r²SCAN+rVV10 single point with Bader charges (6 atoms, 200 k-points, spin-polarised): 39 s on 16 vCPUs (Intel Xeon)."]}}